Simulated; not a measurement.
{"formula": "Ca6SiN2", "space_group": "C2/m", "property": "Bader charges", "method": {"name": "r²SCAN+rVV10, with Bader's analysis of the density", "program": "our DFT code", "known_error": "In our tests on over 100 crystals, our DFT code's and VASP's mean charges of an element differed by 0.01 e in the median, and by about 0.3 e at most, in perchlorates, where our DFT code's match a calculation with all the electrons."}, "notes": ["Sites are numbered by element in the order of the structure's list, and are given only where an element's atoms differ by 0.05 e or more.", "A Bader charge is not an oxidation state: in a salt it's usually smaller, and in an alloy it also counts how the atoms share the space.", "Our own script averages the atoms' charges, and gives any maximum of the density on a bond between two like atoms of a non-metal or metalloid to those atoms.", "The remaining notes are on the crystal's structure and ground state.", "r²SCAN+rVV10 can choose the wrong magnetic order, or give one to a crystal that really has none."], "values": {"mean_charges_e": {"Ca": 1.29, "Si": -2.88, "N": -2.16}, "charges_of_unlike_sites_e": {"Ca1": 1.23, "Ca2": 1.35, "Ca3": 1.28}, "mean_basin_volumes_Å3": {"Ca": 17.5, "Si": 60.0, "N": 24.5}, "electrons_outside_the_atoms_per_formula_unit": 0.52}, "structure": {"cell": {"a": 12.378, "b": 4.926, "c": 8.738, "beta": 121.75}, "sites": [["Ca", "4i", 0.025, 0, 0.6862], ["Ca", "4i", 0.2878, 0, 0.4168], ["Ca", "4i", 0.3389, 0, 0.8944], ["Si", "2a", 0, 0, 0], ["N", "4i", 0.1771, 0, 0.5841]], "relaxed_in": "r²SCAN+rVV10", "starting_structure": "a calculated one from the Alexandria database"}, "ground_state": {"method": "r²SCAN+rVV10", "program": "our DFT code", "energy_above_hull_meV_per_atom": 81, "magnetic_order": "antiferromagnetic"}, "notes_on_the_results": {"notes": ["The density has maxima away from the nuclei, whose 0.52 electrons per formula unit belong to no atom.", "The basins leave out 6% of the cell, where the density is under 0.001 electrons per bohr³ or belongs to no atom.", "The remaining notes are on the crystal's structure and ground state.", "Each spin is spread over several atoms or lies between them. The spin density's absolute value adds up to 1.36 μB per formula unit, and the moments within atomic spheres, without their signs, to 0.13. The state that counts as parallel spins has a net moment of 1.71 μB per formula unit."]}, "run_times": {"this_property": ["Our DFT code, r²SCAN+rVV10 single point with Bader charges (18 atoms, 200 k-points, spin-polarised): 4.7 min on 4 vCPUs (Intel Xeon)."]}}